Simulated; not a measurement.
{"formula": "Ca2Ni4SnAs3", "space_group": "P-4m2", "property": "electric field gradients and quadrupole couplings", "method": {"name": "r²SCAN", "program": "our DFT code", "known_error": "In our tests on 74 crystals, 83 quadrupole couplings of various elements lay typically 10% from the measured ones, and within 25% four times in five, though small ones can be far off."}, "notes": ["The gradients are for atoms at rest. Vzz is the tensor's principal value of largest size. A coupling is the size of eQVzz/h, for the isotope's tabulated quadrupole moment Q (Stone, IAEA, INDC(NDS)-0833, 2021). A site's number counts its element's sites in the structure's order.", "Spin–orbit coupling is left out, which can move the gradients at and beside Sn. In our tests it moved some heavy elements' by next to nothing, and Bi's in Bi₂Se₃ by over half."], "caution": "Some of these results are doubtful; see the notes after them.", "structure": {"cell": {"a": 4.131, "c": 9.912}, "sites": [["Ca", "2g", 0, 0.5, 0.2349], ["Ni", "1a", 0, 0, 0], ["Ni", "1b", 0.5, 0.5, 0], ["Ni", "2g", 0, 0.5, 0.6402], ["Sn", "1c", 0.5, 0.5, 0.5], ["As", "1d", 0, 0, 0.5], ["As", "2g", 0, 0.5, 0.8751]], "relaxed_in": "r²SCAN", "starting_structure": "a calculated one from the Alexandria database"}, "values": {"sites": {"Ca": {"Vzz_1e21_V_per_m2": 0.87, "asymmetry": 0.95, "isotope": "43Ca", "quadrupole_coupling_size_MHz": 0.859, "highest_NQR_line_MHz": 0.166}, "Ni1": {"Vzz_1e21_V_per_m2": 0.9, "asymmetry": 0.0, "isotope": "61Ni", "quadrupole_coupling_size_MHz": 3.51, "highest_NQR_line_MHz": 1.75}, "Ni2": {"Vzz_1e21_V_per_m2": 0.29, "asymmetry": 0.0, "isotope": "61Ni", "quadrupole_coupling_size_MHz": 1.15, "highest_NQR_line_MHz": 0.576}, "Ni3": {"Vzz_1e21_V_per_m2": -2.51, "asymmetry": 0.05, "isotope": "61Ni", "quadrupole_coupling_size_MHz": 9.82, "highest_NQR_line_MHz": 4.91}, "Sn": {"Vzz_1e21_V_per_m2": -21.2, "asymmetry": 0.0}, "As1": {"Vzz_1e21_V_per_m2": -10.2, "asymmetry": 0.0, "Vzz_axis": "along c", "isotope": "75As", "quadrupole_coupling_size_MHz": 76.5, "highest_NQR_line_MHz": 38.2}, "As2": {"Vzz_1e21_V_per_m2": 0.96, "asymmetry": 0.19, "Vzz_axis": "at right angles to c", "isotope": "75As", "quadrupole_coupling_size_MHz": 7.19, "highest_NQR_line_MHz": 3.62}}}, "ground_state": {"method": "r²SCAN", "program": "our DFT code", "energy_above_hull_meV_per_atom": 59, "magnetic_order": "none"}, "notes_on_the_results": {"notes": ["By Löwdin's projections, As1's p orbital along the axis of Vzz holds 1.39 electrons, and the two across it 1.16 each on average; As2's p orbital along the axis of Vzz holds 1.34 electrons, and the two across it 1.33 each on average. These counts move charge from anions to cations, so they compare only between sites with like neighbours, and to about 0.03 electron. In our tests such counts followed large changes of a gradient, but not always those of about 10%.", "The gradient at Ni1, Ni2 and Ni3 is less sure than the known error says. In our repeats of gradients over 0.3 × 10²¹ V/m² that passed our other checks, our DFT code's and VASP's sizes differed by over a quarter at 17 of 48 sites of Ni and 12 of 44 of Ir, against 4% of all others.", "At Ca, Ni1, Ni2, Ni3 and Sn, a coarser mesh of k-points may change the gradient by up to a quarter, or by 0.04 × 10²¹ V/m² where it is small.", "Where the asymmetry is near 1, Vzz's sign and axis say little."]}, "run_times": {"this_property": ["Our DFT code, r²SCAN single point with electric field gradients, 2 runs (10 atoms): 23 s (1,152 k-points) and 33 s (2,352 k-points) on 16 vCPUs (AMD EPYC).", "Our DFT code, r²SCAN single point (10 atoms, 576 k-points): 53 s on 4 vCPUs (AMD EPYC).", "Together these used 18 vCPU-minutes."]}}